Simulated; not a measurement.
{"formula": "Nb2AlC", "space_group": "P6_3/mmc", "property": "the optical frequencies, with the atoms that move in each", "method": {"name": "lattice dynamics at Γ, starting from the crystal as relaxed in B3LYP", "program": "our DFT code", "run_in": "B3LYP", "as_run": ["Our DFT code calculated the vibrations at Γ from displacements in B3LYP, for the relaxed crystal. No second code here has checked a metal's vibrations in a hybrid."], "in_general": "The harmonic frequencies at the zone centre of the primitive cell are calculated in the ground state's own method and magnetic order, for a metal or an insulator. They leave out the longitudinal shift, anharmonicity and the rest of the zone, so they can't show that a crystal is stable. Against 15 or more crystals' measurements, r²SCAN's and HSE06's highest frequency was typically 2 or 3% off, more if soft. Our DFT code gives the force constants, or VASP the forces on displaced atoms, from which our own scripts take them. The scripts impose the crystal's symmetry and the acoustic sum rule, and find the modes."}, "notes": ["Our DFT code calculated the vibrations at Γ from displacements in B3LYP, for the relaxed crystal. No second code here has checked a metal's vibrations in a hybrid."], "structure": {"cell": {"a": 3.153, "c": 13.846}, "sites": [["Nb", "4f", "1/3", "2/3", 0.5877], ["Al", "2c", "1/3", "2/3", 0.25], ["C", "2a", 0, 0, 0]], "relaxed_in": "B3LYP", "starting_structure": "a calculated one from the Materials Project"}, "values": {"lowest_optical_vibration_at_Γ_in_cm⁻¹": 80, "highest_vibration_at_Γ_without_the_longitudinal_shift_in_cm⁻¹": 626}, "notes_on_the_results": {"notes": ["Optical vibrations at Γ in cm⁻¹, each with the element that has the largest share of its kinetic energy: 80 (×2, 95% Nb), 122 (95% Nb), 144 (×2, 61% Al), 171 (×2, 88% Al), 179 (×2, 100% Nb), 190 (×2, 61% Nb), 228 (69% Nb), 277 (100% Nb), 333 (88% Al), 344 (69% Al), 603 (94% C), 604 (95% C), 626 (×2, 94% C), 626 (×2, 95% C).", "Each element's frequency in cm⁻¹, if one of its atoms moved in every primitive cell, all in step, with the other atoms held, as a root mean square over sites and directions: Nb 192, Al 224 and C 602. That leaves out the forces between an atom and its own copies, the nearest 3.2 Å away, so an atom that moved alone could be far faster. The root mean square of all the frequencies at Γ, with the three acoustic ones as zero, is 349 cm⁻¹."]}, "run_times": {"this_calculation": ["Our DFT code, B3LYP finite-difference Γ-point phonons with their ground state (8 atoms, 1,024 k-points): 21 min on 32 vCPUs (AMD EPYC).", "Our DFT code, r²SCAN single point with band energies (8 atoms, 441 k-points, bands at 164 k-points): 18 s on 4 vCPUs (Intel Xeon).", "Together these used 11 vCPU-hours."]}}